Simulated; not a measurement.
{"formula": "Y3Te4", "space_group": "I4/mmm", "property": "optical response and colour of a metal", "method": {"name": "r²SCAN+rVV10", "program": "dft", "known_error": "In our tests on 21 metals, its reflectance near 633 nm missed the measured one by 4 percentage points in the median, but by 19 to 28 in copper, TiN and AuAl₂, and in an earlier test by 38 in VN."}, "notes": ["The spectrum is that of independent particles, without local fields or spin–orbit coupling. The free electrons' damping isn't calculated, but taken as 0.1 eV. The transitions between bands are smeared by 0.1 eV, and their lifetimes, which would smooth peaks and dips, are left out.", "A reflectance is a flat surface's at normal incidence, and the colour is that of its mirror reflection in daylight. They and ε are means over polarisations. The film is free-standing and has that mean ε, and the sunlight is AM1.5G. The sphere is far smaller than the wavelength, and a value for a range is a mean over photon energy.", "The lowest plasmon is taken as the first energy at which ε₁ rises through zero with an ε₂ under 2, or under 5 if that zero is sharp. The strongest peak of energy loss can lie far higher."], "values": {"unscreened_plasma_energy_of_free_electrons_eV": 3.3, "least_unscreened_plasma_energy_over_polarisations_eV": 2.93, "polarisation_of_plasmon_and_onset": "across c", "lowest_plasmon_eV": 1.16, "interband_onset_eV": null, "width_of_clear_window_above_plasmon_eV": 0.45, "reflectance_percent": {"450 nm": 28, "550 nm": 27, "633 nm": 30, "650 nm": 29}, "permittivity_at_633_nm": {"ε1": 9.3, "ε2": 5.3}, "interband_ε2": {"0.5 eV": 0.47, "0.75 eV": 0.17, "1 eV": 0.12, "1.25 eV": 0.25, "1.5 eV": 1.5, "2 eV": 5.7, "3 eV": 6.3, "5 eV": 6.9}, "colour_CIELAB": {"L*": 60, "a*": 3, "b*": 0, "C*": 3}, "sunlight_absorbed_by_an_opaque_piece_percent": 67, "daylight_through_a_10_nm_film_percent": 55, "width_of_hyperbolic_range_eV": 0.13, "absorption_of_a_small_sphere_in_water_um2_per_um3": {"400 to 700 nm": 8.8, "700 to 1350 nm": 9.8}, "mean_interband_ε2_from_800_to_2500_nm": 0.41}, "structure": {"cell": {"a": 6.125, "c": 12.078}, "sites": [["Y", "2a", 0, 0, 0], ["Y", "4d", 0, 0.5, 0.25], ["Te", "4c", 0, 0.5, 0], ["Te", "4e", 0, 0, 0.2565]], "relaxed_in": "r²SCAN+rVV10", "starting_structure": "a calculated one from the Alexandria database"}, "ground_state": {"method": "r²SCAN+rVV10", "program": "dft", "energy_above_hull_meV_per_atom": 44, "magnetic_order": "none"}, "notes_on_the_results": {"notes": ["The free electrons' plasma energy is 3.30 eV (3.5 across c and 2.9 along c). The plasmon is given for light polarised across c, where the crystal conducts best. With the transitions between bands, the lowest plasmon lies at 1.16 eV, where that polarisation's ε₁ rises through zero and ε₂, with the free electrons' part, is 0.98. By axis, the lowest plasmons are: 1.16 eV across c and 0.93 eV along c.", "Up to 8 eV, the mean ε₂ of the transitions between bands has local peaks of 6.0 at 2.1 eV, 9.1 at 4.5 eV and 7.9 at 6.0 eV. For light polarised across c, the ε₂ of the transitions between bands is already over 1 at 0.3 eV, the lowest energy that is looked at, so no onset is given. But it falls under 1 higher up. Counting only energies below 5 eV, it stays there longest from 0.42 eV, and that stretch ends at 1.61 eV. It stays under 1 from the plasmon up to 1.61 eV, which is a clear window of 0.45 eV.", "At 633 nm, depending on the polarisation, it reflects 26% across c and 36% along c, a contrast of 10 points.", "Between 0.5 and 5 eV, a small sphere of it in water absorbs with its most prominent peak at 1.00 eV, where its cross-section for each volume is 54 μm² per μm³ and ε is −3.5 + 1.3i for the polarisation that absorbs most. The sphere's plasmon needs ε₁ near −3.5 and a small ε₂.", "From 0.97 eV to 1.10 eV the crystal is hyperbolic: ε₁ is negative for one polarisation and positive for another, and in both larger in size than ε₂. The loss matters least at 1.02 eV, where ε is −2.9 + 1.3i across c and 2.1 + 0.85i along c. Its lower end is set by the positive ε₁, and just beyond it ε is 0.81 + 1.0i along c. Its upper end is set by the negative ε₁, and just beyond it ε is −0.93 + 1.1i across c.", "The remaining notes are on the crystal's structure and ground state.", "The crystal lies 44 meV per atom above another structure of this formula, one built by analogy with a form of Y₃Te₂Se₂, in space group C2/m."]}, "run_times": {"this_property": ["r²SCAN+rVV10 single point with independent-particle optics (7 atoms, 245 k-points, 127 bands, k·p interpolation between the k-points): 44 s on 4 vCPUs (AMD EPYC)."]}}